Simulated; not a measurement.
{"formula": "RbCuFe(PO4)2", "space_group": "P2_1/c", "property": "effective masses", "method": {"name": "r²SCAN+U without spin–orbit coupling or phonons, as the bare bands' conductivity masses, averaged over each edge's carriers at 300 K", "program": "The DFT code and BoltzTraP2 26.3.1"}, "notes": ["A carrier's mass is the harmonic mean over directions.", "The distance to the next band is the least at one k-point, among the states within 0.1 eV of the edge.", "The moments are held in their order, which a real crystal may have lost at 300 K. Another order, even of nearly the same energy, can halve or double a heavy mass.", "Values are capped at 50 mₑ. A heavier mass is only rough, and the interpolation's noise can make it far too light.", "These masses can depend strongly on the U, and with the same U two codes differed by a quarter in one of our tests. Real carriers in such a crystal may hop as small polarons, which are left out.", "The remaining notes are on the crystal's structure and ground state.", "r²SCAN+U can choose the wrong magnetic order, or give one to a crystal that really has none."], "caution": "Some of these results are doubtful; see the notes after them.", "values": {"electron_mass_mₑ": 41, "electron_masses_by_direction_mₑ": {"along b": 17, "at 2° from c": "over 50", "at 2° from the normal to the bc plane": "over 50"}, "electron_density_of_states_mass_mₑ": 19, "effective_density_of_conduction_states_at_300_K_per_cm3": 2.1e+21, "distance_to_the_next_conduction_band_of_its_spin_eV": 0.0, "hole_mass_mₑ": 14, "hole_masses_by_direction_mₑ": {"at 2° from c": 9.1, "along b": 12, "at 2° from the normal to the bc plane": 44}, "hole_density_of_states_mass_mₑ": 9.3, "effective_density_of_valence_states_at_300_K_per_cm3": 7.1e+20, "distance_to_the_next_valence_band_of_its_spin_eV": 0.0}, "structure": {"cell": {"a": 8.099, "b": 9.92, "c": 9.229, "beta": 116.34}, "sites": [["Rb", "4e", 0.1572, 0.1348, 0.0752], ["Cu", "4e", 0.4246, 0.1194, 0.5575], ["Fe", "4e", 0.229, 0.6239, 0.2455], ["P", "4e", 0.1219, 0.5883, 0.8577], ["P", "4e", 0.4944, 0.1585, 0.8607], ["O", "4e", 0.0311, 0.51, 0.2466], ["O", "4e", 0.1025, 0.71, 0.7496], ["O", "4e", 0.1066, 0.6313, 0.0101], ["O", "4e", 0.312, 0.5214, 0.9025], ["O", "4e", 0.3406, 0.6101, 0.489], ["O", "4e", 0.3569, 0.2377, 0.8983], ["O", "4e", 0.3946, 0.0374, 0.7448], ["O", "4e", 0.4505, 0.7433, 0.7553]], "relaxed_in": "r²SCAN+U (U = 2.5 eV on Fe)", "starting_structure": "a measured one from the Crystallography Open Database"}, "ground_state": {"method": "r²SCAN+U", "program": "dft", "energy_above_hull_meV_per_atom": 0, "magnetic_order": "antiferromagnetic"}, "notes_on_the_results": {"notes": ["Electrons: 17.0 mₑ along b, 86 at 2° from c and 400 at 2° from the normal to the bc plane, with a harmonic mean of 41.2. Their density-of-states mass, with all bands and valleys, is 19.0 mₑ. Two bands of one spin meet at the edge, to within 5 meV.", "The gap of these bands, 1.69 eV, is well under HSE06's, 3.84, but HSE06 can overstate the gaps of such compounds, so either may be the nearer.", "The magnetic cell is twice as large as the crystal's primitive cell. That folds the bands, so the next band can be the same one, brought from another wavevector.", "The remaining notes are on the crystal's structure and ground state.", "The crystal has moments on Cu, which has no U, and in our tests on such compounds the gap in r²SCAN+U was typically a third of HSE06's."], "on_the_method": {"known_error": "We have no test on magnets or on bands as narrow as its electrons' and holes', whose masses depend strongly on the functional and the U, and whose real carriers often hop as small polarons."}}, "run_times": {"this_property": ["r²SCAN+U single point with band energies, 10 runs (104 atoms, 36 k-points, spin-polarised): from 68 s (bands at 1 k-point) to 9.3 min (bands at 108 k-points) on 16 vCPUs (AMD EPYC), summing to 63 min.", "BoltzTraP2, band interpolation and Boltzmann transport (104 atoms, 32 bands, 135 irreducible k-points): 6 s on 4 vCPUs (Intel Xeon).", "Together these used 17 vCPU-hours."]}}